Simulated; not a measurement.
{"conductor": "Nb3Al (A15)", "space_group": "Pm-3n (223)", "shape": "a free-standing wire along [100]", "atoms_in_the_bare_cut's_repeat": "Al4Nb12", "nominal_diameter_nm_at_r²SCAN's_lattice": 0.83, "series": ["The wires of Nb3Al (A15) along [100]", "Conductors' bare wires of about 0.8 nm in diameter"], "about": "The ballistic conductance counts the channels that are open along the current, with the atoms at rest. It's the most that this perfect periodic structure could pass, with ideal contacts, and isn't a resistivity: a real line conducts far less once it's longer than a mean free path, and roughness can scatter its surface's states most.", "method": "Plane-wave PAW DFT in VASP, in r²SCAN, PBEsol and RPBE, at 450 eV, with the datasets Al and Nb_pv, about 11 Å of vacuum and no dipole correction. The structure is r²SCAN's, and in PBEsol and RPBE it's scaled evenly to that method's own bulk volume, without being relaxed again. The self-consistent run, which gives the work function, has a Gaussian smearing of 0.06 eV, and k-points that span 60 Å or more. In its fixed potential we took the bands and their slopes at 39 k-points in r²SCAN, on a mesh that is 3 times as fine near the Fermi level. Our own script then continued each level linearly across its cell of that mesh, found the chemical potential at 300 K, and averaged the number of open channels over the electrons' energies. The bulk's values are calculated likewise, along the same direction. The nominal diameter and cross-section are those of a cylinder that holds the conductor's atoms at the bulk's mean volume for an atom. The excess energy is at 0 K, over as much of the bulk crystal as its atoms make. 1 fΩ m² is 10⁻¹⁵ Ω m², and one quantum is 77.5 µS.", "structure_found_by": "Of the round cuts of about this diameter through the crystal, we took the one that breaks the fewest bonds for its girth and keeps near the formula, by a count of bonds and not by DFT. It keeps r²SCAN's bulk lattice along its axis, in the shortest repeat. PBEsol relaxed all its atoms, both as cut and from a shaken start with no symmetry. The shaken one ended no lower, to within 6 meV, so r²SCAN then relaxed the other. Longer repeats and other packings weren't searched, so it needn't be the lowest form, and a real wire might reconstruct or break up. r²SCAN's relaxation has 0.1 eV of smearing, and k-points that span 80 Å or more. With those it also tried a start with parallel moments and one with mixed signs. The cell is 0.292 eV lower with moments, so it was relaxed again with them. r²SCAN's final run at that structure had a largest moment of 0.33 μB and a conductance along [100] of 0.377 per fΩ m². Another start ended in a different state, 1.4 meV lower, with a largest moment of 0.41 μB. We then relaxed the wire once more from that start, with k-points that span 150 Å and the final run's smearing, and with each stage taking the last one's density. On those k-points it ended 8 meV below the earlier structure, which wasn't relaxed again, and on the final run's it lay 6 meV below the first state. The results are all at this last structure, where the other methods start from its moments, and take a start from larger ones only if it ends over 3 meV lower. Another magnetic order may be lower still.", "tests": "Our sums gave free electrons' exact conductance within 1% in one, two and three dimensions, but they can miscount at a node or a small gap, usually upwards, unless the mesh there is very fine. Several metals' bulk conductances are within about 1% of those that a second code, our DFT code, gave by another method, and CoSi's and CuAl2's within 3%. A finer mesh moved most tested bulks' by at most about 1%. In six wires, of Cu, Ru, Mo, NiAl, CoSi and NbAs, a cutoff of 600 eV, 5 Å more vacuum or denser k-points in the self-consistent run moved r²SCAN's conductance by at most 1.3%, its excess energy by 0.2% and its work function by 0.09 eV (2%). Two other settings matter more. ", "lab_check": "The conductance hasn't been checked against measurements. The work functions missed our check, on 24 clean faces of ten elements, in films of 1.5 nm or more, against Derry, Kern and Worth's recommended values (as arXiv:1902.07811 quotes them). On average r²SCAN's were 0.28 eV (5.9%) off, PBEsol's 0.20 eV (4.2%) and RPBE's 0.41 eV (8.7%), mostly too low, where our mark was 5%. Their changes between faces were 38 to 43% off, against a mark of 35%, though about 89% had the right sign.", "doubts": ["Some of these results are doubtful; see the notes after them."], "results": {"r²SCAN": {"ballistic_conductance_along": {"[100]": {"in_quanta_of_2e2_over_h": 1.34, "per_area_of_the_cross_section_per_fOhm_m2": 0.191, "the_bulk's_per_fOhm_m2": 0.964, "over_the_bulk's": 0.198, "quanta_with_the_chemical_potential_shifted_by_eV": {"-0.2": 4.39, "-0.1": 3.52, "+0.1": 3.18, "+0.2": 5.17}, "percent_in_the_up_spin": 17, "conductivity_over_the_bulk's_if_all_states_had_one_lifetime": 0.258}}, "density_of_states_at_the_chemical_potential_per_eV_and_atom_of_the_conductor": 0.29, "the_bulk's_density_of_states": 1.75, "work_function_eV": 3.92, "excess_energy_eV_per_atom": 1.269, "excess_energy_per_nominal_surface_J_m2": 2.39, "moments_in_the_atoms'_spheres_muB": {"least": -0.28, "most": 0.41, "sum": 0.09}}, "PBEsol": {"lengths_scaled_by": 0.9917, "ballistic_conductance_along": {"[100]": {"in_quanta_of_2e2_over_h": 2.76, "per_area_of_the_cross_section_per_fOhm_m2": 0.401, "the_bulk's_per_fOhm_m2": 0.967, "over_the_bulk's": 0.414, "quanta_with_the_chemical_potential_shifted_by_eV": {"-0.2": 4.12, "-0.1": 3.72, "+0.1": 4.98, "+0.2": 5.23}, "percent_in_the_up_spin": 47, "conductivity_over_the_bulk's_if_all_states_had_one_lifetime": 0.292}}, "density_of_states_at_the_chemical_potential_per_eV_and_atom_of_the_conductor": 0.977, "the_bulk's_density_of_states": 1.7, "work_function_eV": 3.9, "excess_energy_eV_per_atom": 1.315, "excess_energy_per_nominal_surface_J_m2": 2.52, "moments_in_the_atoms'_spheres_muB": {"least": -0.26, "most": 0.2, "sum": 0.18}}, "RPBE": {"lengths_scaled_by": 1.0073, "ballistic_conductance_along": {"[100]": {"in_quanta_of_2e2_over_h": 2.05, "per_area_of_the_cross_section_per_fOhm_m2": 0.29, "the_bulk's_per_fOhm_m2": 0.961, "over_the_bulk's": 0.301, "quanta_with_the_chemical_potential_shifted_by_eV": {"-0.2": 4.31, "-0.1": 3.55, "+0.1": 4.79, "+0.2": 4.72}, "percent_in_the_up_spin": 47, "conductivity_over_the_bulk's_if_all_states_had_one_lifetime": 0.216}}, "density_of_states_at_the_chemical_potential_per_eV_and_atom_of_the_conductor": 0.825, "the_bulk's_density_of_states": 1.91, "work_function_eV": 3.73, "excess_energy_eV_per_atom": 1.126, "excess_energy_per_nominal_surface_J_m2": 2.1, "moments_in_the_atoms'_spheres_muB": {"least": -0.33, "most": 0.24, "sum": 0.08}}, "PBEsol+SOC": {"no_result": "It's magnetic in PBEsol, and we added spin–orbit coupling only where there are no moments."}}, "agreement_on_the_conductance_per_area": {"[100]": {"range_across_methods_as_percent_of_their_mean": 71, "it_is": "below the bulk's in every method"}}, "inside_the_wire": {"about": "In r²SCAN. The shares of the conductance along [100] weigh each state by its projections on the atoms' spheres, which favour d orbitals.", "a_bond_joins_atoms_of_the_ideal_cut_within_A": 3.49, "percent_of_the_bulk's_bonds_lost": 35, "mean_change_in_a_bond's_length_percent": -3.3, "widest_distance_across_between_nuclei_A": 6.6, "percent_of_atoms_that_lost_a_bond": 88, "percent_of_the_conductance_on_those": 95}, "structure_in_r²SCAN": {"repeat_A": [[5.2049, 0.0, 0.0]], "currents'_directions": {"[100]": [1.0, 0.0, 0.0]}, "atoms_A": [["Nb", 2.602, 3.939, 7.481], ["Nb", 0.0, 5.155, 8.696], ["Al", 0.0, 2.591, 7.481], ["Nb", 0.0, 5.073, 6.003], ["Nb", 2.602, 6.633, 7.563], ["Al", 2.602, 5.154, 10.045], ["Nb", 1.301, 2.722, 9.913], ["Nb", 3.904, 2.722, 9.913], ["Nb", 2.602, 1.442, 7.696], ["Al", 2.602, 5.273, 4.974], ["Al", 0.0, 7.662, 7.364], ["Nb", 1.375, 2.824, 5.112], ["Nb", 3.83, 2.824, 5.112], ["Nb", 0.0, 4.939, 11.194], ["Nb", 1.227, 7.524, 9.812], ["Nb", 3.978, 7.524, 9.812]], "their_moments_muB": [-0.05, -0.06, 0.0, 0.13, 0.13, 0.0, 0.41, 0.41, 0.12, 0.0, 0.0, -0.28, -0.28, 0.12, -0.28, -0.28]}, "notes_on_the_results": {"doubts": ["In RPBE the structure from r²SCAN's first relaxation is over 10 meV lower than this one, and has a conductance that differs by over a tenth. So any agreement between the methods rests on this structure.", "It has moments in r²SCAN, unlike the bulk in these runs. r²SCAN tends to overestimate a metal's moments, so they may be too large or spurious.", "In r²SCAN two starts ended in different states of the spins, and this is the lowest that we found.", "In r²SCAN, PBEsol and RPBE the conductance changes by over half within 0.1 eV of the chemical potential, so a small error in the levels would move it much."]}, "run_times": ["r²SCAN relaxation of a bulk crystal, in VASP, 2 runs (8 atoms): 41 to 96 s each on 16 vCPUs (AMD EPYC).", "r²SCAN bands of a bulk crystal, in VASP (8 atoms): 322 s on 32 vCPUs (AMD EPYC).", "PBEsol relaxation of a bulk crystal, in VASP, 2 runs (8 atoms): 20 to 52 s each on 16 vCPUs (AMD EPYC).", "PBEsol bands of a bulk crystal, in VASP (8 atoms): 122 s on 32 vCPUs (Intel Xeon).", "RPBE relaxation of a bulk crystal, in VASP, 2 runs (8 atoms): 23 to 53 s each on 16 vCPUs (AMD EPYC).", "RPBE bands of a bulk crystal, in VASP (8 atoms): 113 s on 32 vCPUs (AMD EPYC).", "PBEsol bands with spin–orbit coupling of a bulk crystal, in VASP (8 atoms): 656 s on 32 vCPUs (AMD EPYC).", "PBEsol relaxation of a wire, in VASP, 2 runs (16 atoms): 168 to 338 s each on 32 vCPUs (AMD EPYC).", "r²SCAN relaxation of a wire, in VASP, 2 runs (16 atoms): 575 to 774 s each on 32 vCPUs (AMD EPYC).", "r²SCAN single point of a wire, in VASP, 7 runs (16 atoms): 248 to 1,897 s each on 32 vCPUs (AMD EPYC, Intel Xeon).", "r²SCAN bands of a wire, in VASP (16 atoms): 2,370 s on 32 vCPUs (AMD EPYC).", "r²SCAN single point of a bulk crystal, in VASP (8 atoms): 185 s on 16 vCPUs (AMD EPYC).", "PBEsol bands of a wire, in VASP, 2 runs (16 atoms): 783 to 1,197 s each on 32 vCPUs (AMD EPYC).", "PBEsol single point of a wire, in VASP, 2 runs (16 atoms): 210 to 365 s each on 32 vCPUs (AMD EPYC).", "PBEsol single point of a bulk crystal, in VASP (8 atoms): 93 s on 16 vCPUs (Intel Xeon).", "RPBE bands of a wire, in VASP, 2 runs (16 atoms): 1,139 to 1,401 s each on 32 vCPUs (AMD EPYC).", "RPBE single point of a wire, in VASP, 2 runs (16 atoms): 186 to 198 s each on 32 vCPUs (AMD EPYC, Intel Xeon).", "RPBE single point of a bulk crystal, in VASP (8 atoms): 110 s on 16 vCPUs (AMD EPYC).", "r²SCAN relaxation and then bands of a wire, in VASP (16 atoms): 3,324 s on 32 vCPUs (AMD EPYC)."]}